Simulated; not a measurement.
{"formula": "ZnNiAl4O8", "space_group": "R3m", "property": "lattice thermal conductivity", "of": {"temperature_K": 600}, "method": {"name": "the phonons' Boltzmann equation with three-phonon, four-phonon and isotope scattering but none by spins, and wave-like tunnelling between branches, on forces from r²SCAN+U", "program": "The DFT code, phono3py 4.13 and FourPhonon 1.3, with our own scripts for the force constants", "known_error": "In our test of r²SCAN near 300 K on 7 crystals with such strongly damped phonons, it was typically a factor of 1.4 from the measured value, and mostly too low. None of those was a metal or a magnet, or held hydrogen."}, "notes": ["The crystal is taken as perfectly ordered, and any mixing of its elements on one kind of site, as in a solid solution, would usually lower the conductivity, and greatly if their masses differ widely.", "The conductivity is a mean over directions, for the perfect lattice as it is at 0 K, whether or not that survives to this temperature.", "The force constants were fitted to the forces in 50 randomly displaced supercells, with Born charges found by perturbation theory with PBEsol+U, on the crystal as relaxed in that, with a U of 6.2 eV on Ni.", "The strongest bonds set the cubic forces' share, which says little of a loosely held atom.", "The carriers' medians are weighted by the heat that each mode carries, and that of the free path needn't be the product of the other two. These medians follow whichever modes still carry the heat, so more scattering can raise them.", "Branches are counted from the lowest at each wavevector.", "The phonons' mesh has 729 wavevectors, and a listed mode's share of the heat is that of all its equivalent wavevectors together. The modes nearest Γ also stand for the longer waves that the mesh misses, so their shares, and those of the lowest frequencies, depend on the mesh.", "Tunnelling between branches is in the conductivity, and is left out of the shares of the heat and of the medians.", "An element's sites are numbered in the order in which the structure lists them.", "The heat capacity and the diffusivity too are the vibrations' alone.", "Wavevectors q are in the reciprocal axes of the conventional cell.", "The remaining notes are on the crystal's structure and ground state.", "In our tests on oxides of divalent Mn or Ni, the gap in r²SCAN with a U was mostly too narrow, by up to 1.8 eV.", "r²SCAN+U can choose the wrong magnetic order, or give one to a crystal that really has none.", "With a U, an order of the d orbitals can distort a crystal far more than it really does."], "caution": "Some of these results are doubtful; see the notes after them.", "structure": {"cell": {"a": 5.697, "c": 14.111}, "sites": [["Zn", "3a", 0, 0, 0], ["Ni", "3a", 0, 0, 0.2532], ["Al", "3a", 0, 0, 0.625], ["Al", "9b", 0.1669, 0.8331, 0.4589], ["O", "3a", 0, 0, 0.3919], ["O", "3a", 0, 0, 0.861], ["O", "9b", 0.1477, 0.8523, 0.713], ["O", "9b", 0.1845, 0.8155, 0.2033]], "relaxed_in": "r²SCAN+U (U = 2.4 eV on Ni)", "starting_structure": "a calculated one, made by putting other elements into a structure from the Materials Project or the Crystallography Open Database and relaxing it with the learned potential PET-OMat"}, "values": {"conductivity_W_per_m_K": 3.4, "conductivity_by_axis_W_per_m_K": {"a": 3.6, "b": 3.6, "c": 2.9}, "isotopically_pure_conductivity_W_per_m_K": 3.4, "conductivity_in_100_nm_grains_W_per_m_K": 3.2, "conductivity_by_axis_within_one_100_nm_grain_W_per_m_K": {"a": 3.4, "b": 3.4, "c": 2.8}, "frequency_below_which_heat_is_carried_in_100_nm_grains_cm-1": {"50%": 155, "90%": 478}, "percent_of_heat_by_the_lowest_three_branches_in_100_nm_grains": 50, "lattice_thermal_diffusivity_mm2_per_s": 0.86, "isochoric_heat_capacity_MJ_per_m3_K": 3.94, "heat_carriers": {"median_free_path_nm": 2.5, "median_speed_km_per_s": 4.0, "median_lifetime_ps": 0.67, "percent_of_heat_capacity_that_carries_half_the_heat": 1.8}, "frequency_below_which_heat_is_carried_cm-1": {"50%": 125, "90%": 464}, "percent_of_heat_by_frequency_cm-1": {"0 to 100": 41, "100 to 200": 16, "200 to 300": 15, "300 to 400": 13, "400 to 500": 7, "500 to 600": 5, "over 600": 3}, "percent_of_heat_by_branch": {"1": 9, "2": 20, "3": 27, "4": 1, "5": 1, "6": 1, "7 to 42": 42}, "modes_that_carry_the_most_heat": [{"branch": 3, "at": "q = (1/9, 0, 0)", "equivalent_wavevectors": 6, "frequency_cm-1": 66, "speed_km_per_s": 8.6, "lifetime_ps": 7.8, "percent_of_heat": 11.6}, {"branch": 3, "at": "q = (0, 1/9, 1/3)", "equivalent_wavevectors": 6, "frequency_cm-1": 85, "speed_km_per_s": 7.5, "lifetime_ps": 2.6, "percent_of_heat": 2.8}, {"branch": 2, "at": "q = (1/9, 0, 0)", "equivalent_wavevectors": 6, "frequency_cm-1": 35, "speed_km_per_s": 4.6, "lifetime_ps": 5.8, "percent_of_heat": 2.4}, {"branch": 3, "at": "q = (0, 0, 1/3)", "equivalent_wavevectors": 2, "frequency_cm-1": 73, "speed_km_per_s": 9.0, "lifetime_ps": 3.7, "percent_of_heat": 2.4}, {"branch": 3, "at": "q = (1/9, 1/9, 0)", "equivalent_wavevectors": 6, "frequency_cm-1": 110, "speed_km_per_s": 7.3, "lifetime_ps": 2.5, "percent_of_heat": 2.1}, {"branch": 3, "at": "q = (1/9, 0, 1/3)", "equivalent_wavevectors": 6, "frequency_cm-1": 87, "speed_km_per_s": 7.3, "lifetime_ps": 1.8, "percent_of_heat": 1.8}, {"branch": 2, "at": "q = (0, 1/9, 1/3)", "equivalent_wavevectors": 6, "frequency_cm-1": 54, "speed_km_per_s": 5.0, "lifetime_ps": 3.6, "percent_of_heat": 1.7}, {"branch": 3, "at": "q = (2/9, 0, 0)", "equivalent_wavevectors": 6, "frequency_cm-1": 127, "speed_km_per_s": 7.3, "lifetime_ps": 1.8, "percent_of_heat": 1.4}], "heat_capacity_weighted_anharmonic_linewidth_percent_of_frequency": 4.9, "cubic_forces_at_classical_thermal_displacements_percent_of_harmonic": 20, "four_phonon_percent_of_heat_carrying_phonons_scattering": 7, "tunnelling_percent_of_conductivity": 34}, "ground_state": {"method": "r²SCAN+U", "program": "dft", "energy_above_hull_meV_per_atom": 31, "magnetic_order": "antiferromagnetic"}, "notes_on_the_results": {"notes": ["Those differ slightly, which adds to the error of any difference between the runs, and can by itself fail a check.", "The forces are those of the antiferromagnetic state that was calculated, at 0 K. Its spins or orbitals then have less symmetry than the crystal, so the fit averages the force constants over their domains, and misses the harmonic forces by 4.1%. Heat that the spins carry is left out, and so is their scattering of phonons. That scattering would lower the lattice's part, above all where the spins are disordered. In our test at 300 K, MnF₂, MnO and MnTe, and NiO and Fe₂O₃ with a U, came out at 0.7 to 1.4 times their measured conductivities, but Cr₂O₃ at 3.4 times.", "The conductivity would be 5% higher without four-phonon scattering, and 1% lower in the relaxation-time approximation.", "Our own correction for the longest sound waves, which phono3py's mesh samples poorly, gives 7% of the conductivity.", "The grains' walls are taken to scatter every phonon. The conductivity in grains includes 1.2 W/(m K) of tunnelling, which was calculated again with the walls' scattering added to the modes' widths. The values by axis within one grain include tunnelling.", "Tunnelling isn't calculated again for the mean values without four-phonon scattering and with one isotope of each element, but is held at 1.2 W/(m K).", "By the fitted force constants, the lowest optical mode at Γ is 194 cm⁻¹, moving the atoms mostly along c, with 63% of its kinetic energy on Zn and 29% on Ni; and the lowest mode of the waves that double the cell, at q = (0, 0, 3/2), is 63 cm⁻¹, moving the atoms mostly perpendicular to c, with 37% of its kinetic energy on O (13% on O4 and 12% on O1), 29% on Ni and 28% on Al (28% on Al2). A mode can be low because its atoms are heavy, so these shares needn't show which atom is held most loosely.", "At 600 K its phonons are strongly damped. Heat then also shifts their frequencies, which is left out, and can change the value by a third or more.", "A separate calculation of its harmonic spectrum, by frozen waves, found no imaginary mode at its own wavevectors.", "The remaining notes are on the crystal's structure and ground state.", "The crystal's structure is within 0.1 Å of space group F-43m.", "The crystal's relaxation began in space group F-43m with 14 atoms in the primitive cell, and didn't keep that symmetry."]}, "run_times": {"this_property": ["Drawing of randomly displaced supercells: 4 s on 4 vCPUs (Intel Xeon).", "r²SCAN+U single point, 43 runs (spin-polarised): from 2.4 min (84 atoms, 6 k-points) to 34 min (140 atoms, 6 k-points) on 4 vCPUs, summing to 8.4 h.", "r²SCAN+U single point, 4 runs (spin-polarised): from 2.6 min (112 atoms, 6 k-points) to 9.0 min (112 atoms, 2×2×2 k-mesh) on 16 vCPUs, summing to 22 min.", "r²SCAN+U single point (140 atoms, 6 k-points, spin-polarised): 15 s on one H100 GPU.", "r²SCAN+U single point, with its SCF unconverged, 4 runs (140 atoms, spin-polarised): from 7.0 min (4 k-points) to 23 min (6 k-points) on 16 vCPUs, summing to 67 min.", "r²SCAN+U single point, 3 runs (140 atoms, spin-polarised): from 42 min (4 k-points) to 57 min (6 k-points) on 32 vCPUs, summing to 2.5 h.", "r²SCAN+U single point, 2 runs (spin-polarised): 26 min (112 atoms, 6 k-points) and 29 min (84 atoms, 2×2×2 k-mesh) on 16 vCPUs (AMD EPYC).", "r²SCAN+U single point (140 atoms, 6 k-points, spin-polarised): 3.0 min on one H100 GPU.", "PBEsol+U single point, 2 runs (28 atoms, 32 k-points, spin-polarised): 11 to 23 s each on 4 vCPUs.", "PBEsol+U search for the lowest filling of the orbitals (28 atoms, 15 k-points, spin-polarised, light settings): 96 s on 4 vCPUs (Intel Xeon Platinum 8259CL).", "PBEsol+U relaxation, 2 runs (28 atoms, spin-polarised): 40 s (32 k-points, 7 steps) and 96 s (160 k-points, 2 steps) on 4 vCPUs (Intel Xeon 6975P-C).", "PBEsol+U single point with band energies, 4 runs (28 atoms, 160 k-points, spin-polarised): from 54 s (bands at 17 k-points) to 3.5 min (bands at 91 k-points) on 4 vCPUs (Intel Xeon), summing to 9.3 min.", "PBEsol+U DFPT permittivity and Born charges with their ground state (28 atoms, 32 k-points, 144-point k-mesh for the field's response in a reduced basis, spin-polarised): 2.9 min on one H100 GPU.", "phono3py and FourPhonon, phonon Boltzmann transport with three-phonon scattering and randomly sampled four-phonon processes, after a fit of force constants to given forces (14 atoms, 729 three-phonon q-points): 9.7 min on 16 vCPUs (AMD EPYC).", "Together these used 154 vCPU-hours and 6.2 min of an H100."]}}